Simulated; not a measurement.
{"series": "Loss of an alkene from OtBu in MH2(OtBu), in the gas", "what_changes": "the central atom, M", "about": "These values are gathered from the members' own records, and the series may have further members that aren't given here. A pair of members is compared in the methods that have both. The methods disagree on it if two put it in opposite orders, each by more than any stated margin, and it's otherwise too close to tell if one is within that margin. Signs are counted likewise. A percentage is null where the mean size is within the margin. Agreement between methods doesn't show that they're right.", "quantities": [{"quantity": "the reaction's enthalpy at 298 K, in kJ/mol", "methods_and_checks": ["Single points, in Gaussian bases, on PBE0-D3(BJ) structures, with shared vibrational and spin–orbit terms. CCSD(T) is in a triple-zeta basis, with MP2's correction to quadruple zeta. A member may never have been made. The check that follows covers only the members that are marked as within it. On 16 measured enthalpies of reductive elimination (of H2, CH4, SiH4 or a halogen, mostly from groups 13 and 14), ωB97M-V is off by a mean of 11 kJ/mol (3.7%), and passes the marks that were set beforehand."], "members": [{"member": "BH2(OtBu)", "ωB97M-V": 65.0, "PBE0-D3(BJ)": 68.0, "r²SCAN-D4": 66.6, "ωB97M(2)": 66.7, "CCSD(T)": 62.3}, {"member": "AlH2(OtBu)", "ωB97M-V": 57.6, "PBE0-D3(BJ)": 62.1, "r²SCAN-D4": 59.4, "ωB97M(2)": 58.7, "CCSD(T)": 54.4}, {"member": "GaH2(OtBu)", "ωB97M-V": 57.7, "PBE0-D3(BJ)": 61.6, "r²SCAN-D4": 59.7, "ωB97M(2)": 60.2, "CCSD(T)": 57.0}, {"member": "PH2(OtBu)", "ωB97M-V": 67.8, "PBE0-D3(BJ)": 71.9, "r²SCAN-D4": 69.2, "ωB97M(2)": 70.5, "CCSD(T)": 66.1}, {"member": "AsH2(OtBu)", "ωB97M-V": 62.8, "PBE0-D3(BJ)": 67.5, "r²SCAN-D4": 65.1, "ωB97M(2)": 66.5, "CCSD(T)": 63.4}, {"member": "SbH2(OtBu)", "ωB97M-V": 60.6, "PBE0-D3(BJ)": 65.2, "r²SCAN-D4": 61.9, "ωB97M(2)": 64.1, "CCSD(T)": 61.4}, {"member": "BiH2(OtBu)", "ωB97M-V": 60.7, "PBE0-D3(BJ)": 65.6, "r²SCAN-D4": 62.2, "ωB97M(2)": 64.7, "CCSD(T)": 62.1}], "agreement": {"margin": 4.0, "all methods": {"on_each_member's_sign": {"agree": 7, "disagree": 0}, "on_each_pair's_order": {"agree": 7, "disagree": 0, "too_close_to_tell": 14}}, "PBE0-D3(BJ) against ωB97M-V": {"on_each_member's_sign": {"agree": 7, "disagree": 0}, "on_each_pair's_order": {"agree": 9, "disagree": 0, "too_close_to_tell": 12}, "mean_difference": 4.24, "mean_absolute_difference_as_percent_of_the_mean_size": 6.9, "mean_absolute_difference_in_changes_between_members_as_percent_of_their_mean_size": 16.5}, "r²SCAN-D4 against ωB97M-V": {"on_each_member's_sign": {"agree": 7, "disagree": 0}, "on_each_pair's_order": {"agree": 11, "disagree": 0, "too_close_to_tell": 10}, "mean_difference": 1.7, "mean_absolute_difference_as_percent_of_the_mean_size": 2.8, "mean_absolute_difference_in_changes_between_members_as_percent_of_their_mean_size": 9.5}, "ωB97M(2) against ωB97M-V": {"on_each_member's_sign": {"agree": 7, "disagree": 0}, "on_each_pair's_order": {"agree": 8, "disagree": 0, "too_close_to_tell": 13}, "mean_difference": 2.74, "mean_absolute_difference_as_percent_of_the_mean_size": 4.4, "mean_absolute_difference_in_changes_between_members_as_percent_of_their_mean_size": 28.9}, "CCSD(T) against ωB97M-V": {"on_each_member's_sign": {"agree": 7, "disagree": 0}, "on_each_pair's_order": {"agree": 7, "disagree": 0, "too_close_to_tell": 14}, "mean_difference": -0.786, "mean_absolute_difference_as_percent_of_the_mean_size": 2.6, "mean_absolute_difference_in_changes_between_members_as_percent_of_their_mean_size": 48.7}}}, {"quantity": "the saddle point's enthalpy over the separate reactants at 298 K, in kJ/mol", "methods_and_checks": ["Single points, in Gaussian bases, on PBE0-D3(BJ) structures, with shared vibrational and spin–orbit terms. CCSD(T) is in a triple-zeta basis, with MP2's correction to quadruple zeta. A member may never have been made. The check that follows covers only the members that are marked as within it. A check on 9 measured activation energies (of β-hydride elimination from alkyls of B, Al and Ga, and of the decay of SiH4, Si2H6 and GeH4) missed its marks, as only 5 gave a saddle in PBE0. With ωB97M-V added for such saddles, 9 of the same cases give one, and ωB97M-V is off by a mean of 10 kJ/mol (6.3%), and most on Si2H6, whose saddle lies under its products. Its changes between like molecules are 83% off, and too few are clear for a verdict."], "members": [{"member": "BH2(OtBu)", "ωB97M-V": 231.0, "PBE0-D3(BJ)": 219.3, "r²SCAN-D4": 200.1, "ωB97M(2)": 236.1, "CCSD(T)": 242.0}, {"member": "AlH2(OtBu)", "ωB97M-V": 248.5, "PBE0-D3(BJ)": 241.2, "r²SCAN-D4": 224.6, "ωB97M(2)": 249.8, "CCSD(T)": 256.2}, {"member": "GaH2(OtBu)", "ωB97M-V": 248.5, "PBE0-D3(BJ)": 239.0, "r²SCAN-D4": 222.3, "ωB97M(2)": 247.9, "CCSD(T)": 253.2}, {"member": "PH2(OtBu)", "ωB97M-V": 224.4, "PBE0-D3(BJ)": 209.2, "r²SCAN-D4": 188.6, "ωB97M(2)": 227.8, "CCSD(T)": 231.6}, {"member": "AsH2(OtBu)", "ωB97M-V": 233.3, "PBE0-D3(BJ)": 220.5, "r²SCAN-D4": 202.1, "ωB97M(2)": 233.8, "CCSD(T)": 238.2}, {"member": "SbH2(OtBu)", "ωB97M-V": 235.2, "PBE0-D3(BJ)": 223.2, "r²SCAN-D4": 205.4, "ωB97M(2)": 234.2, "CCSD(T)": 238.5}, {"member": "BiH2(OtBu)", "ωB97M-V": 237.4, "PBE0-D3(BJ)": 224.4, "r²SCAN-D4": 208.7, "ωB97M(2)": 235.8, "CCSD(T)": 237.8}], "agreement": {"margin": 4.0, "all methods": {"on_each_member's_sign": {"agree": 7, "disagree": 0}, "on_each_pair's_order": {"agree": 14, "disagree": 1, "too_close_to_tell": 6}}, "PBE0-D3(BJ) against ωB97M-V": {"on_each_member's_sign": {"agree": 7, "disagree": 0}, "on_each_pair's_order": {"agree": 15, "disagree": 0, "too_close_to_tell": 6}, "mean_difference": -11.6, "mean_absolute_difference_as_percent_of_the_mean_size": 4.9, "mean_absolute_difference_in_changes_between_members_as_percent_of_their_mean_size": 28.5}, "r²SCAN-D4 against ωB97M-V": {"on_each_member's_sign": {"agree": 7, "disagree": 0}, "on_each_pair's_order": {"agree": 17, "disagree": 0, "too_close_to_tell": 4}, "mean_difference": -29.5, "mean_absolute_difference_as_percent_of_the_mean_size": 12.5, "mean_absolute_difference_in_changes_between_members_as_percent_of_their_mean_size": 43.0}, "ωB97M(2) against ωB97M-V": {"on_each_member's_sign": {"agree": 7, "disagree": 0}, "on_each_pair's_order": {"agree": 14, "disagree": 0, "too_close_to_tell": 7}, "mean_difference": 1.01, "mean_absolute_difference_as_percent_of_the_mean_size": 0.8, "mean_absolute_difference_in_changes_between_members_as_percent_of_their_mean_size": 27.6}, "CCSD(T) against ωB97M-V": {"on_each_member's_sign": {"agree": 7, "disagree": 0}, "on_each_pair's_order": {"agree": 14, "disagree": 1, "too_close_to_tell": 6}, "mean_difference": 5.6, "mean_absolute_difference_as_percent_of_the_mean_size": 2.4, "mean_absolute_difference_in_changes_between_members_as_percent_of_their_mean_size": 38.7}}}]}